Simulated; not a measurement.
{"material": "AuSb₂ on Ge(001)", "family": "metallic compounds on silicon and germanium", "design": {"semiconductor": "Ge", "face": "(001)", "contact": "AuSb2"}, "name": "AuSb₂ on Ge(001)", "semiconductor": "Ge", "semiconductor_face": "(001)", "contact": "AuSb2", "contact_structure": "relaxed from COD 9016730", "contact_space_group": "Pa-3", "spin": "none, so any magnetic order is left out", "terminating_element": null, "segregated_element": null, "method": "Periodic cells of alternating semiconductor and contact, each with two interfaces and its own orientation of the contact, which takes the strain. The learned potential PET-MAD chose each cell's endings and arrangement. Our DFT code then relaxed all but the semiconductor's middle in r²SCAN (PAW, 480 eV). A barrier joins r²SCAN's Fermi level to the bulk's HSE06 band edges through the electrostatic potential in that middle, with spin–orbit coupling in the valence edge. It and the interface energy are means of the cell's two interfaces. The interface energy is against the bulk semiconductor and the strained contact, whose strain energy is the learned potential's, at the chemical potentials given, which are in the middle of any range that is left free, and against the pure element for any added atoms. That with no reservoir has each cell at the potentials that favour it least, of those that the two crystals allow. A relaxation has settled once its forces are under 0.12 eV/Å and the next step promises under 0.03 eV, or once they are under 0.35 eV/Å and two steps have gained under 0.03 eV.", "check_against_measurements": {"summary": "This method failed its comparison with measurements on such contacts. Against published barriers of 12 compound contacts on Si and Ge, half of them sputtered nitrides and most with one reading, it was 0.30 eV off (root mean square). The difference between two contacts was 0.36 eV off, which is worse than the 0.26 eV of predicting none, and had the right sign in only 7 of 18 pairs that differ by 0.2 eV or more. Three of the nitrides, including the worst miss, had an amorphous layer at the interface, which the calculation lacks, but it fails without them too. SiGe and interface energies are unchecked. So these values are this method's, and aren't known to be a real contact's.", "properties": {}}, "known_limit": "In the comparison with measurements, six of the seven contacts on Ge whose electron barriers were calculated under 0.35 eV measure 0.49 to 0.60 eV. So a low calculated electron barrier on Ge, or a high one for holes, is probably not a real contact's.", "notes": ["with one cell, the barrier is that of the arrangement found, and another search could give a different one", "every interface is clean and at 0 K; the search lets the outer 3 to 4 Å of each crystal mix, which for a reactive metal can take up most or all of the contact, as that may be only 11 Å thick", "the search is short and can miss the lowest arrangement, and the barriers have no image lowering or band bending", "the k-mesh is shifted to leave out the zone's centre, so states at a band's very edge aren't sampled; a negative barrier means that the Fermi level lies in the band, and its size is rough", "VASP supplied the band edges' small steps from the k-mesh to the true extrema, and the spin–orbit shift"], "electron_barrier_eV": 0.63, "hole_barrier_eV": 0.03, "hse06_band_gap_eV": 0.65, "interface_energy_J_per_m2": 0.45, "interface_energy_with_no_reservoir_J_per_m2": 0.48, "values_are": "means over the cells", "cells_without_a_result": 0, "barrier_standard_error_eV": 0.14, "barrier_standard_error_is": "from the 0.14 eV by which such a contact's cells usually scatter", "chemical_potentials_against_the_elements_eV": {"Ge": 0.0, "Au": -0.09, "Sb": -0.04}, "cells": [{"contact_face": "(100)", "contact_strains_percent": [-5.8, -5.8], "area_angstrom2": 80.5, "formula": "Au20Ge88Sb32", "electron_barrier_eV": 0.63, "hole_barrier_eV": 0.03, "interface_energy_J_per_m2": 0.45, "k_mesh": [4, 4, 1], "largest_force_eV_per_angstrom": 0.065, "relaxation_settled": true, "thickest_mixed_layer_angstrom": 0.0, "contact_atoms": 52, "contact_atoms_over_3.6_angstrom_from_the_semiconductors": 38, "structure_from_the_learned_potential": {"lattice_angstrom": [[4.013, 8.027, 0.0], [-8.027, 4.013, 0.0], [0.778, -5.29, 41.39]], "species": ["Sb", "Sb", "Sb", "Sb", "Au", "Sb", "Sb", "Au", "Au", "Au", "Sb", "Sb", "Ge", "Ge", "Ge", "Ge", "Ge", "Ge", "Ge", "Ge", "Ge", "Ge", "Ge", "Ge", "Ge", "Ge", "Ge", "Ge", "Ge", "Ge", "Ge", "Ge", "Ge", "Ge", "Ge", "Ge", "Ge", "Ge", "Ge", "Ge", "Ge", "Ge", "Ge", "Ge", "Ge", "Ge", "Ge", "Ge", "Ge", "Ge", "Ge", "Ge", "Ge", "Ge", "Ge", "Ge", "Ge", "Ge", "Ge", "Ge", "Ge", "Ge", "Ge", "Ge", "Ge", "Ge", "Ge", "Ge", "Ge", "Ge", "Ge", "Ge", "Ge", "Ge", "Ge", "Ge", "Ge", "Ge", "Ge", "Ge", "Ge", "Ge", "Ge", "Ge", "Ge", "Ge", "Ge", "Ge", "Ge", "Ge", "Ge", "Ge", "Ge", "Ge", "Ge", "Ge", "Ge", "Ge", "Ge", "Ge", "Au", "Sb", "Au", "Au", "Sb", "Au", "Sb", "Sb", "Sb", "Sb", "Sb", "Sb", "Au", "Au", "Au", "Au", "Sb", "Sb", "Sb", "Sb", "Sb", "Sb", "Sb", "Sb", "Au", "Au", "Au", "Au", "Sb", "Sb", "Sb", "Sb", "Sb", "Sb", "Sb", "Sb", "Au", "Au", "Au", "Au"], "cartesian_positions_angstrom": [[-1.282, 3.099, -17.057], [-6.865, 4.688, -17.047], [-3.472, 9.137, -16.95], [-0.55, 6.755, -16.796], [2.073, 6.032, -15.847], [-3.296, 5.743, -15.495], [-0.745, 10.4, -15.429], [-2.198, 3.319, -14.467], [-1.962, 8.024, -14.467], [-5.838, 4.793, -14.436], [-6.072, 7.69, -14.367], [2.084, 8.337, -14.354], [-0.251, 3.908, -12.888], [-7.768, 4.139, -12.863], [-3.903, 8.036, -12.843], [-0.059, 8.032, -12.804], [-3.996, 4.019, -12.744], [-3.956, 10.098, -11.482], [-0.034, 5.959, -11.477], [-0.001, 2.024, -11.337], [-3.937, 6.065, -11.348], [-0.052, 10.012, -11.333], [2.02, 6.022, -10.068], [-5.99, 6.048, -9.962], [-2.022, 2.003, -9.943], [-1.952, 6.02, -9.929], [-2.046, 10.043, -9.927], [1.994, 8.001, -8.561], [2.034, 4.048, -8.559], [-6.017, 4.037, -8.526], [-2.0, 8.032, -8.511], [-1.999, 4.01, -8.514], [4.003, 8.03, -7.121], [0.023, 4.018, -7.117], [0.01, 8.024, -7.102], [-4.01, 8.035, -7.101], [-4.012, 4.018, -7.098], [0.004, 10.034, -5.679], [-4.015, 6.026, -5.678], [-4.011, 10.043, -5.682], [0.001, 2.009, -5.688], [0.001, 6.018, -5.68], [2.007, 6.02, -4.257], [-2.007, 2.007, -4.257], [-2.007, 6.02, -4.257], [-2.007, 10.033, -4.257], [-6.02, 6.02, -4.257], [2.007, 8.027, -2.838], [-2.007, 4.013, -2.838], [-2.007, 8.027, -2.838], [-6.02, 4.013, -2.838], [-6.02, 8.027, -2.838], [-4.013, 8.027, -1.419], [0.0, 0.0, -1.419], [0.0, 4.013, -1.419], [0.0, 8.027, -1.419], [-4.013, 4.013, -1.419], [-4.013, 10.033, 0.0], [0.0, 2.007, 0.0], [0.0, 6.02, 0.0], [0.0, 10.033, 0.0], [-4.013, 6.02, 0.0], [-2.007, 6.02, 1.419], [-2.007, 10.033, 1.419], [-6.02, 6.02, 1.419], [2.007, 6.02, 1.419], [-2.007, 2.007, 1.419], [-2.007, 8.027, 2.838], [-6.02, 4.013, 2.838], [-6.02, 8.027, 2.838], [2.007, 8.027, 2.838], [-2.007, 4.013, 2.838], [0.0, 4.013, 4.257], [0.0, 8.027, 4.257], [-4.013, 4.013, 4.257], [-4.013, 8.027, 4.257], [0.0, 0.0, 4.257], [-0.019, 6.025, 5.675], [0.001, 10.03, 5.692], [-3.987, 6.016, 5.685], [-4.008, 10.035, 5.68], [-0.036, 2.004, 5.692], [-6.02, 6.004, 7.053], [1.99, 6.076, 7.07], [-2.003, 9.999, 7.119], [-1.989, 5.976, 7.157], [-2.037, 2.038, 7.171], [1.934, 4.037, 8.394], [-5.943, 4.009, 8.495], [-2.003, 7.983, 8.569], [2.018, 8.04, 8.574], [-2.008, 4.012, 8.691], [-4.139, 7.919, 9.81], [-7.935, 4.103, 9.908], [0.097, 3.807, 10.021], [0.005, 8.043, 10.035], [-4.061, 4.086, 10.112], [-3.98, 9.995, 11.082], [-4.868, 6.145, 11.383], [-4.032, 2.024, 11.496], [0.549, 1.925, 11.657], [-0.008, 5.88, 11.657], [-2.116, 9.591, 12.747], [2.322, 6.459, 12.813], [-1.858, 2.304, 13.129], [-1.987, 4.996, 13.392], [-3.411, 7.258, 13.409], [-7.494, 3.89, 13.542], [-4.391, 4.772, 15.009], [0.932, 3.463, 14.928], [-1.096, 9.436, 15.253], [1.421, 6.919, 15.259], [-2.536, 1.453, 16.055], [-4.587, 7.346, 16.018], [-0.536, 5.391, 16.188], [-6.616, 3.422, 16.247], [-2.622, 3.955, 17.048], [-4.686, 9.866, 17.029], [0.03, 1.606, 16.899], [-2.047, 7.452, 17.054], [1.006, 8.478, 18.77], [-5.054, 6.43, 18.7], [-5.654, 2.927, 18.808], [0.376, 4.932, 18.845], [2.457, 6.409, 19.717], [-3.56, 4.392, 19.699], [-1.546, 8.416, 19.724], [0.445, 2.4, 19.709], [-2.088, 2.323, 20.678], [-4.117, 8.324, 20.586], [-7.535, 3.904, 20.666], [-1.52, 5.892, 20.696], [1.587, 6.823, 22.445], [-4.495, 4.831, 22.39], [-1.087, 9.31, 22.446], [0.879, 3.279, 22.478], [-2.486, 1.374, 23.276], [-4.557, 7.376, 23.258], [-0.62, 5.385, 23.267], [-6.601, 3.368, 23.291]]}, "structure_relaxed_in_r2scan": {"lattice_angstrom": [[4.013, 8.027, 0.0], [-8.027, 4.013, 0.0], [0.754, -5.293, 41.331]], "species": ["Sb", "Sb", "Sb", "Sb", "Au", "Sb", "Sb", "Au", "Au", "Au", "Sb", "Sb", "Ge", "Ge", "Ge", "Ge", "Ge", "Ge", "Ge", "Ge", "Ge", "Ge", "Ge", "Ge", "Ge", "Ge", "Ge", "Ge", "Ge", "Ge", "Ge", "Ge", "Ge", "Ge", "Ge", "Ge", "Ge", "Ge", "Ge", "Ge", "Ge", "Ge", "Ge", "Ge", "Ge", "Ge", "Ge", "Ge", "Ge", "Ge", "Ge", "Ge", "Ge", "Ge", "Ge", "Ge", "Ge", "Ge", "Ge", "Ge", "Ge", "Ge", "Ge", "Ge", "Ge", "Ge", "Ge", "Ge", "Ge", "Ge", "Ge", "Ge", "Ge", "Ge", "Ge", "Ge", "Ge", "Ge", "Ge", "Ge", "Ge", "Ge", "Ge", "Ge", "Ge", "Ge", "Ge", "Ge", "Ge", "Ge", "Ge", "Ge", "Ge", "Ge", "Ge", "Ge", "Ge", "Ge", "Ge", "Ge", "Au", "Sb", "Au", "Au", "Sb", "Au", "Sb", "Sb", "Sb", "Sb", "Sb", "Sb", "Au", "Au", "Au", "Au", "Sb", "Sb", "Sb", "Sb", "Sb", "Sb", "Sb", "Sb", "Au", "Au", "Au", "Au", "Sb", "Sb", "Sb", "Sb", "Sb", "Sb", "Sb", "Sb", "Au", "Au", "Au", "Au"], "cartesian_positions_angstrom": [[-1.281, 3.08, -17.038], [-6.864, 4.682, -17.028], [-3.435, 9.117, -16.888], [-0.587, 6.766, -16.753], [2.067, 6.026, -15.839], [-3.303, 5.71, -15.428], [-0.746, 10.395, -15.379], [-2.185, 3.29, -14.444], [-1.98, 8.001, -14.433], [-5.852, 4.766, -14.424], [-6.072, 7.697, -14.345], [2.072, 8.294, -14.332], [-0.243, 3.913, -12.874], [-7.784, 4.126, -12.841], [-3.918, 8.042, -12.802], [-0.063, 8.012, -12.773], [-3.997, 4.017, -12.741], [-3.952, 10.1, -11.452], [-0.046, 5.944, -11.449], [-0.009, 2.021, -11.33], [-3.941, 6.059, -11.335], [-0.05, 10.006, -11.329], [2.015, 6.018, -10.048], [-5.999, 6.042, -9.954], [-2.022, 2.002, -9.931], [-1.962, 6.015, -9.907], [-2.038, 10.038, -9.911], [1.988, 8.0, -8.555], [2.034, 4.04, -8.552], [-6.017, 4.032, -8.522], [-2.002, 8.028, -8.5], [-2.005, 4.004, -8.505], [4.003, 8.029, -7.12], [0.02, 4.016, -7.114], [0.008, 8.022, -7.095], [-4.012, 8.033, -7.095], [-4.015, 4.018, -7.093], [0.003, 10.034, -5.678], [-4.017, 6.024, -5.675], [-4.012, 10.041, -5.681], [0.0, 2.007, -5.688], [0.001, 6.016, -5.679], [2.007, 6.02, -4.257], [-2.007, 2.007, -4.257], [-2.007, 6.02, -4.257], [-2.007, 10.033, -4.257], [-6.02, 6.02, -4.257], [2.007, 8.027, -2.838], [-2.007, 4.013, -2.838], [-2.007, 8.027, -2.838], [-6.02, 4.013, -2.838], [-6.02, 8.027, -2.838], [-4.013, 8.027, -1.419], [0.0, 0.0, -1.419], [0.0, 4.013, -1.419], [0.0, 8.027, -1.419], [-4.013, 4.013, -1.419], [-4.013, 10.033, 0.0], [0.0, 2.007, 0.0], [0.0, 6.02, 0.0], [0.0, 10.033, 0.0], [-4.013, 6.02, 0.0], [-2.007, 6.02, 1.419], [-2.007, 10.033, 1.419], [-6.02, 6.02, 1.419], [2.007, 6.02, 1.419], [-2.007, 2.007, 1.419], [-2.007, 8.027, 2.838], [-6.02, 4.013, 2.838], [-6.02, 8.027, 2.838], [2.007, 8.027, 2.838], [-2.007, 4.013, 2.838], [0.0, 4.013, 4.257], [0.0, 8.027, 4.257], [-4.013, 4.013, 4.257], [-4.013, 8.027, 4.257], [0.0, 0.0, 4.257], [-0.013, 6.026, 5.675], [-0.003, 10.031, 5.689], [-3.991, 6.018, 5.681], [-4.01, 10.039, 5.687], [-0.035, 2.004, 5.694], [-6.017, 6.013, 7.051], [1.989, 6.071, 7.08], [-2.007, 10.014, 7.123], [-1.988, 5.984, 7.144], [-2.046, 2.038, 7.167], [1.943, 4.036, 8.416], [-5.943, 4.03, 8.5], [-2.009, 7.994, 8.56], [1.996, 8.046, 8.584], [-2.014, 4.017, 8.669], [-4.125, 7.916, 9.828], [-7.946, 4.084, 9.894], [0.075, 3.819, 10.007], [-0.026, 8.04, 10.05], [-4.05, 4.114, 10.118], [-3.986, 9.996, 11.09], [-4.885, 6.158, 11.394], [-4.02, 2.047, 11.481], [0.544, 1.922, 11.603], [-0.028, 5.87, 11.673], [-2.11, 9.585, 12.725], [2.301, 6.472, 12.808], [-1.85, 2.312, 13.093], [-2.049, 5.013, 13.344], [-3.442, 7.304, 13.45], [-7.548, 3.917, 13.515], [-4.364, 4.751, 15.008], [0.935, 3.488, 14.841], [-1.067, 9.386, 15.226], [1.44, 6.917, 15.284], [-2.514, 1.449, 16.029], [-4.6, 7.322, 16.036], [-0.525, 5.369, 16.179], [-6.601, 3.366, 16.168], [-2.61, 3.926, 17.024], [-4.669, 9.853, 17.05], [0.072, 1.584, 16.78], [-2.023, 7.436, 17.049], [1.033, 8.452, 18.768], [-5.049, 6.405, 18.698], [-5.658, 2.904, 18.782], [0.41, 4.884, 18.82], [2.463, 6.389, 19.741], [-3.554, 4.371, 19.664], [-1.525, 8.392, 19.707], [0.455, 2.377, 19.703], [-2.089, 2.326, 20.635], [-4.093, 8.315, 20.556], [-7.5, 3.898, 20.656], [-1.491, 5.855, 20.645], [1.567, 6.842, 22.405], [-4.481, 4.832, 22.392], [-1.098, 9.322, 22.447], [0.868, 3.272, 22.482], [-2.491, 1.375, 23.264], [-4.556, 7.396, 23.174], [-0.62, 5.393, 23.239], [-6.615, 3.39, 23.294]]}}], "run_times": ["structure search with the learned potential PET-MAD (140 atoms): 876 s on 16 vCPUs (AMD EPYC).", "r²SCAN relaxation in our DFT code (140 atoms): 178 s on 16 vCPUs (AMD EPYC).", "r²SCAN single point in our DFT code (140 atoms): 285 s on 60 vCPUs (AMD EPYC)."]}